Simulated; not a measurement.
{"formula": "Ba2UO2(PO4)2", "space_group": "P-1", "property": "spin–orbit splittings at the band edges", "method": {"name": "r²SCAN with spin–orbit coupling", "program": "dft", "known_error": "In our tests on 11 semiconductors with no atom heavier than tellurium, r²SCAN's split-off energies were typically 5% under the measured ones (in Carrier and Wei, arXiv:cond-mat/0403409), while its gaps are usually too narrow, and its spin splittings have had only one test against measurement (Sakano et al., arXiv:1205.3005)."}, "notes": ["The bands, and so the gap, were made self-consistent with spin–orbit coupling, with no atom moved.", "The crystal has an inversion, which with time reversal keeps every level twofold, so no band's spins are split.", "Coordinates of k are in the reciprocal axes of the conventional cell.", "The remaining notes are on the crystal's structure and ground state.", "Where empty 5f levels set the gap, that in r²SCAN can be far narrower than a hybrid functional's, and we haven't tested it against measurement.", "With spin–orbit coupling a gap in r²SCAN is usually too narrow, so it needn't be nearer the real one than the gap without."], "values": {"r²SCAN_gap_without_the_coupling_eV": 2.52, "r²SCAN_gap_with_the_coupling_eV": 2.29, "valence_top_at": "zone-boundary point k = (0.5, 0, 0)", "conduction_bottom_at": "near k = (−0.29, 0.25, 0.25)", "valence_spin_splitting_meV": 0, "valence_spin_splitting_coefficient_α_eV_Å": 0, "conduction_spin_splitting_meV": 0, "conduction_spin_splitting_coefficient_α_eV_Å": 0}, "structure": {"cell": {"a": 6.755, "b": 8.674, "c": 9.163, "alpha": 105.51, "beta": 94.42, "gamma": 110.27}, "sites": [["Ba", "2i", 0.15, 0.0455, 0.2609], ["Ba", "2i", 0.1844, 0.5803, 0.8066], ["U", "2i", 0.4974, 0.7462, 0.2876], ["P", "2i", 0.2089, 0.821, 0.5298], ["P", "2i", 0.2258, 0.3086, 0.0364], ["O", "2i", 0.0019, 0.8086, 0.9617], ["O", "2i", 0.0572, 0.7212, 0.6154], ["O", "2i", 0.1426, 0.7391, 0.3517], ["O", "2i", 0.2071, 0.008, 0.5735], ["O", "2i", 0.2471, 0.5017, 0.1016], ["O", "2i", 0.2546, 0.2855, 0.8656], ["O", "2i", 0.3934, 0.2733, 0.1268], ["O", "2i", 0.4421, 0.834, 0.5619], ["O", "2i", 0.4133, 0.388, 0.6269], ["O", "2i", 0.4298, 0.8676, 0.1735]], "relaxed_in": "r²SCAN", "starting_structure": "a measured one from the Crystallography Open Database"}, "ground_state": {"method": "r²SCAN", "program": "dft", "energy_above_hull_meV_per_atom": 0, "magnetic_order": "none"}, "notes_on_the_results": {"notes": ["Without the coupling, neither edge is a threefold level that lies clear of the other bands, so no split-off energy is given."]}, "run_times": {"this_property": ["r²SCAN+SOC single point with band energies (30 atoms, 36 k-points, with a search for the band edges over many further k-points): 27 min on 16 vCPUs (AMD EPYC)."]}}